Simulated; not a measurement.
{"formula": "CaMo2B6", "space_group": "Immm", "property": "relaxed structure and formation energy", "method": {"name": "r²SCAN", "program": "dft", "known_error": "On alloys and other crystals with few anions or none in our tests, it missed measured formation enthalpies by 0.05 eV per atom and volumes by 1.5% on average. Its competing phases and elements may have used any of our builds. Put on one zero, their energies agreed within 0.13 meV per atom in nine of ten, but about one magnetic run in fifty ended in another state."}, "notes": ["The hull is built from a list of measured and predicted phases of these elements, in the same method. Most of those were relaxed by a learned potential and then loosely by DFT, which in a few left the potential's cell as it was.", "In our tests the cohesive energies of 22 transition metals missed by 0.4 eV per atom on average, and a compound carries its elements' errors in proportion.", "The states at the Fermi level are averaged over about 0.1 eV.", "A label such as B1 counts that element's sites, in the structure's order.", "The formation energy is relative to fcc Ca, bcc Mo and α-rhombohedral B.", "Our list of phases has no other structure of this formula, so none was compared."], "values": {"formation_energy_eV_per_atom": -0.416, "energy_above_hull_meV_per_atom": 77, "cohesive_energy_eV_per_atom": 6.03, "band_gap_eV": 0.0, "states_at_fermi_level_per_eV_per_atom": 0.33, "unenhanced_sommerfeld_coefficient_mJ_per_K2_per_mol_of_atoms": 0.78, "density_g_per_cm3": 5.27, "volume_Å3_per_atom": 10.39, "magnetic_order": "none", "dimensions_of_bonding": 3, "is_polar": false, "nearest_neighbours_Å": {"B–B": 1.75, "Mo–B": 2.23, "Ca–B": 2.88}, "neighbours": {"Ca": "16 B (4 at 2.88, 8 at 2.93 and 4 at 3.09 Å), 2 Ca at 3.12 Å and 4 Mo at 3.29 Å", "Mo": "10 B (2 at 2.23, 4 at 2.32 and 4 at 2.34 Å), 3 Mo (1 at 2.69 and 2 at 3.12 Å) and 2 Ca at 3.29 Å", "B1": "2 B at 1.75 Å (142° apart), 4 Mo at 2.34 Å and 2 Ca at 2.88 Å", "B2": "3 B (1 at 1.75 and 2 at 1.83 Å), 3 Mo (1 at 2.23 and 2 at 2.32 Å) and 3 Ca (2 at 2.93 and 1 at 3.09 Å)"}, "lowest_mixture_of_other_formulas": [{"formula": "CaB4", "space_group": "P4/mbm", "share_of_atoms": 0.556, "formation_energy_eV_per_atom": -0.466, "structure_is_from": "the Materials Project"}, {"formula": "MoB", "space_group": "I4_1/amd", "share_of_atoms": 0.444, "formation_energy_eV_per_atom": -0.525, "structure_is_from": "the Materials Project"}], "energy_above_that_mixture_meV_per_atom": 77}, "structure": {"cell": {"a": 3.117, "b": 7.079, "c": 8.476}, "sites": [["Ca", "2a", 0, 0, 0], ["Mo", "4j", 0.5, 0, 0.3416], ["B", "4h", 0, 0.1575, 0.5], ["B", "8l", 0, 0.2382, 0.3052]], "relaxed_in": "r²SCAN", "before_relaxation": {"source": "a calculated one from the Alexandria database", "space_group": "Immm", "cell": {"a": 3.103, "b": 7.151, "c": 8.503}, "sites": [["Ca", "2a", 0, 0, 0], ["Mo", "4j", 0.5, 0, 0.3439], ["B", "4h", 0, 0.1672, 0.5], ["B", "8l", 0, 0.2388, 0.3052]]}}, "notes_on_the_results": {"notes": ["DFT reaches this structure both by itself and after a learned potential has taken the relaxation's first steps. No distortion of lower symmetry was looked for, except any that an order of spins or orbitals brings, so the crystal may be unstable against one.", "No lower state came from starting with parallel or opposed spins."]}, "run_times": {"relaxation_and_ground_state": ["The learned potential PET-MAD, first guess at the structure, which DFT may not use (9 atoms): 10 s on 4 vCPUs (Intel Xeon).", "r²SCAN single point, 9 runs (9 atoms): from 6 s (375 k-points, light settings) to 16 s (1,029 k-points) on 4 vCPUs (AMD EPYC), summing to 86 s.", "r²SCAN single point, 4 runs (18 atoms, spin-polarised, light settings): from 6 s (216 k-points) to 14 s (288 k-points) on 16 vCPUs (AMD EPYC), summing to 39 s.", "r²SCAN relaxation (9 atoms, 432 k-points, 9 steps): 10 s on 16 vCPUs (AMD EPYC).", "r²SCAN relaxation (9 atoms, 160 k-points, 4 steps): 11 s on 4 vCPUs (AMD EPYC).", "r²SCAN single point with band energies (9 atoms, 640 k-points, bands at 372 k-points): 8 s on 16 vCPUs (AMD EPYC).", "Together these used 22 vCPU-minutes."]}}